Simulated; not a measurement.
{"formula": "AgInGeSe4", "space_group": "I-4", "property": "surface energy and band edges", "of": {"face": "(1 0 3)", "terminations": ["Se, with Ge at 0.43 Å beneath it as cut", "Se, with Ag at 0.30 Å beneath it as cut"]}, "method": {"name": "r²SCAN+rVV10 on a slab", "program": "dft"}, "notes": ["The cut breaks 3.4 In–Se (2.61 Å), 1.7 Ag–Se (2.65 Å) and 1.7 Ge–Se (2.37 Å) bonds per nm², for the two new faces together.", "The slab's two sides differ, so its energy and stress are their means, and any pair of numbers is in the order of the terminations.", "The slab is bare and stoichiometric. A learned potential (PET-OMat) chose its cut.", "The remaining notes are on the crystal's structure and ground state.", "r²SCAN+rVV10 puts Cu's and Ag's filled d levels too high, so such a compound's gap is typically 0.6 to 1.1 eV too narrow, and can close."], "caution": "Some of these results are doubtful; see the notes after them.", "structure": {"cell": {"a": 5.772, "c": 10.904}, "sites": [["Ag", "2a", 0, 0, 0], ["In", "2c", 0, 0.5, 0.25], ["Ge", "2b", 0, 0, 0.5], ["Se", "8g", 0.2012, 0.2572, 0.6324]], "relaxed_in": "r²SCAN+rVV10", "starting_structure": "a calculated one from the Materials Project", "slab": {"atoms": 42, "thickness_A": 18.5, "surface_cell": {"a": 5.77, "b": 10.63, "gamma": 105.8}}}, "values": {"mean_surface_energy_J_per_m2": null, "ionisation_energy_eV": null, "electron_affinity_eV": null}, "ground_state": {"method": "r²SCAN+rVV10", "program": "dft", "energy_above_hull_meV_per_atom": 0, "magnetic_order": "none"}, "notes_on_the_results": {"notes": ["As cut, the slab has an electric field inside, from a polar cut or from charge that passes between its sides, and it wasn't relaxed. Another termination of this face needn't have one. Such a field tilts a slab's levels, and makes its energy depend on its thickness. So its figures are unreliable, and none is given as a value."], "on_the_method": {"known_error": "None applies, since it gives no value."}}, "run_times": {"this_property": ["The learned potential PET-OMat, first guess at the structure, which DFT may not use (7 atoms): 10 s on 4 vCPUs (AMD EPYC).", "The learned potential PET-OMat, screening and relaxations of candidate slabs, 5 runs (at most 128 atoms): from 88 s (1 face) to 5.6 min (14 faces) on 16 vCPUs (AMD EPYC), summing to 13 min.", "r²SCAN+rVV10 single point, 28 runs: from 10 s (14 atoms, 44 k-points) to 11 min (112 atoms, 24 k-points, cell with vacuum) on 16 vCPUs (AMD EPYC), summing to 68 min.", "r²SCAN+rVV10 single point, 6 runs: from 11 s (7 atoms, 54 k-points) to 25 s (14 atoms, 36 k-points) on 4 vCPUs (AMD EPYC), summing to 96 s.", "r²SCAN+rVV10 relaxation in a fixed cell, 3 runs (cell with vacuum): from 4.8 min (56 atoms, 6 k-points, 17 steps) to 14 min (84 atoms, 18 k-points, 14 steps) on 16 vCPUs (AMD EPYC), summing to 24 min.", "r²SCAN+rVV10 single point with band energies, 2 runs (7 atoms, bands at 1 k-point): 9 s (4×4×4 k-mesh) and 9 s (75 k-points) on 4 vCPUs (AMD EPYC).", "HSE06 single point with band energies (7 atoms, 75 k-points, bands at 2 k-points): 25 s on 16 vCPUs (AMD EPYC).", "Together these used 28 vCPU-hours.", "These runs were for 9 cuts of its faces together."]}}